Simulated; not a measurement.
{"formula": "ZrVO4", "space_group": "C2/m", "property": "infrared spectrum", "method": {"name": "r²SCAN+U (U = 1 eV on V), from the harmonic vibrations at Γ and the Born charges, with those charges from Berry phases, and with the electronic permittivity in HSE06", "program": "dft", "known_error": "In our tests of r²SCAN on 200 measured infrared and Raman lines of 41 crystals, half of the frequencies were within 1.6% and nine in ten within 7%, soft ones worst, but no intensity was compared with a measurement; none of those tests was on a magnet."}, "notes": ["In our tests HSE06's electronic permittivity was 5% below the measured one in MnO, and 7 to 25% below PBEsol+U's in four oxides.", "By symmetry, the optical modes are 12Ag + 6Bg, seen in Raman spectra alone; and 5Au + 10Bu, seen in infrared spectra alone.", "Only a few kinds of bond are examined in naming a mode's motion, so it may also stretch others.", "The lines are at their harmonic, transverse frequencies. Stability away from Γ wasn't calculated. Intensities are areas, averaged over directions and for a mole of the formula as it's written. A relative one has the largest as 100, and is null where symmetry forbids the line. Brackets give the direction of the field that is absorbed. Only the main shares of the kinetic energy are given.", "The remaining notes are on the crystal's structure and ground state.", "r²SCAN+U can choose the wrong magnetic order, or give one to a crystal that really has none.", "A U can give moments to a compound with one d electron that really has none, as it does the metal SrVO₃, and VO₂, whose ions really pair."], "caution": "The crystal's structure or ground state is in some doubt; see the notes after the results.", "values": {"infrared_active_lines": 15, "strongest_line_cm-1": 401, "its_intensity_km_per_mol": 1780, "total_intensity_km_per_mol": 8713, "highest_polar_longitudinal_frequency_cm-1": 1025, "lines": [{"frequency_cm-1": 107, "symmetry": "Bg", "relative_intensity": null, "raman_active": true, "kinetic_energy": "Zr 70%"}, {"frequency_cm-1": 117, "symmetry": "Ag", "relative_intensity": null, "raman_active": true, "kinetic_energy": "Zr 56%, V 26%, O 17%"}, {"frequency_cm-1": 142, "symmetry": "Ag", "relative_intensity": null, "raman_active": true, "kinetic_energy": "O 67%, Zr 29%"}, {"frequency_cm-1": 157, "symmetry": "Bg", "relative_intensity": null, "raman_active": true, "kinetic_energy": "O 57%, V 29%"}, {"frequency_cm-1": 177, "symmetry": "Au (∥ b)", "relative_intensity": 3, "raman_active": false, "kinetic_energy": "O 49%, Zr 32%, V 19%"}, {"frequency_cm-1": 196, "symmetry": "Bu (⊥ b)", "relative_intensity": 9, "raman_active": false, "kinetic_energy": "O 59%, Zr 29%"}, {"frequency_cm-1": 197, "symmetry": "Bg", "relative_intensity": null, "raman_active": true, "kinetic_energy": "O 97%"}, {"frequency_cm-1": 197, "symmetry": "Ag", "relative_intensity": null, "raman_active": true, "kinetic_energy": "V 45%, Zr 30%, O 25%"}, {"frequency_cm-1": 208, "symmetry": "Au (∥ b)", "relative_intensity": 5, "raman_active": false, "kinetic_energy": "O 56%, V 32%"}, {"frequency_cm-1": 253, "symmetry": "Bu (⊥ b)", "relative_intensity": 14, "raman_active": false, "kinetic_energy": "O 79%"}, {"frequency_cm-1": 255, "symmetry": "Bg", "relative_intensity": null, "raman_active": true, "kinetic_energy": "V 54%, O 41%"}, {"frequency_cm-1": 273, "symmetry": "Ag", "relative_intensity": null, "raman_active": true, "kinetic_energy": "O 70%, V 18%"}, {"frequency_cm-1": 276, "symmetry": "Au (∥ b)", "relative_intensity": 9, "raman_active": false, "kinetic_energy": "O 82%, V 17%"}, {"frequency_cm-1": 287, "symmetry": "Bu (⊥ b)", "relative_intensity": 48, "raman_active": false, "kinetic_energy": "O 63%, Zr 26%"}, {"frequency_cm-1": 319, "symmetry": "Bu (⊥ b)", "relative_intensity": 4, "raman_active": false, "kinetic_energy": "O 67%, Zr 19%"}, {"frequency_cm-1": 332, "symmetry": "Ag", "relative_intensity": null, "raman_active": true, "kinetic_energy": "O 48%, Zr 33%, V 19%"}, {"frequency_cm-1": 371, "symmetry": "Ag", "relative_intensity": null, "raman_active": true, "kinetic_energy": "O 49%, Zr 27%, V 24%"}, {"frequency_cm-1": 389, "symmetry": "Bu (⊥ b)", "relative_intensity": 5, "raman_active": false, "kinetic_energy": "V 44%, O 38%, Zr 17%"}, {"frequency_cm-1": 401, "symmetry": "Au (∥ b)", "relative_intensity": 100, "raman_active": false, "kinetic_energy": "O 88%"}, {"frequency_cm-1": 405, "symmetry": "Ag", "relative_intensity": null, "raman_active": true, "kinetic_energy": "O 90%"}, {"frequency_cm-1": 442, "symmetry": "Ag", "relative_intensity": null, "raman_active": true, "kinetic_energy": "O 71%, V 27%"}, {"frequency_cm-1": 442, "symmetry": "Bu (⊥ b)", "relative_intensity": 75, "raman_active": false, "kinetic_energy": "O 71%, V 27%"}, {"frequency_cm-1": 487, "symmetry": "Bu (⊥ b)", "relative_intensity": 42, "raman_active": false, "kinetic_energy": "O 89%"}, {"frequency_cm-1": 497, "symmetry": "Ag", "relative_intensity": null, "raman_active": true, "kinetic_energy": "O 95%", "motion": "stretches V–O"}, {"frequency_cm-1": 510, "symmetry": "Bg", "relative_intensity": null, "raman_active": true, "kinetic_energy": "O 94%"}, {"frequency_cm-1": 515, "symmetry": "Bu (⊥ b)", "relative_intensity": 33, "raman_active": false, "kinetic_energy": "O 88%"}, {"frequency_cm-1": 525, "symmetry": "Ag", "relative_intensity": null, "raman_active": true, "kinetic_energy": "O 90%"}, {"frequency_cm-1": 618, "symmetry": "Au (∥ b)", "relative_intensity": 39, "raman_active": false, "kinetic_energy": "O 94%"}, {"frequency_cm-1": 634, "symmetry": "Bg", "relative_intensity": null, "raman_active": true, "kinetic_energy": "O 96%"}, {"frequency_cm-1": 667, "symmetry": "Bu (⊥ b)", "relative_intensity": 24, "raman_active": false, "kinetic_energy": "O 97%"}, {"frequency_cm-1": 680, "symmetry": "Ag", "relative_intensity": null, "raman_active": true, "kinetic_energy": "O 94%", "motion": "stretches V–O"}, {"frequency_cm-1": 864, "symmetry": "Bu (⊥ b)", "relative_intensity": 79, "raman_active": false, "kinetic_energy": "O 87%", "motion": "stretches V–O"}, {"frequency_cm-1": 887, "symmetry": "Ag", "relative_intensity": null, "raman_active": true, "kinetic_energy": "O 84%, V 16%", "motion": "stretches V–O"}]}, "structure": {"cell": {"a": 12.787, "b": 3.865, "c": 6.688, "beta": 107.46}, "sites": [["Zr", "4i", 0.1047, 0, 0.2123], ["V", "4i", 0.1951, 0, 0.7961], ["O", "4i", 0.0608, 0, 0.8799], ["O", "4i", 0.1284, 0, 0.5388], ["O", "4i", 0.2654, 0, 0.1387], ["O", "4i", 0.3448, 0, 0.7664]], "relaxed_in": "r²SCAN+U (U = 1 eV on V)", "starting_structure": "a calculated one from the Alexandria database"}, "ground_state": {"method": "r²SCAN+U", "program": "dft", "energy_above_hull_meV_per_atom": 56, "magnetic_order": "antiferromagnetic", "kind_of_order_is_decided_in_this_method": false}, "notes_on_the_results": {"notes": ["The Born charges, as means over directions and each element's atoms, are 5.50 for Zr, 4.74 for V and −2.56 for O. A line's dipole needn't follow from the mean Born charges, since their principal values run from −5.44 to −0.84 for O.", "The remaining notes are on the crystal's structure and ground state.", "Another structure of this formula, one from Alexandria in space group P2/c, lies 51 meV per atom below the crystal.", "The magnetic order is undecided, since the lowest states are too close to rank with confidence.", "The gap depends on the order: in r²SCAN+U and on the same k-points, another state, with a net moment of 1.0 μB per formula unit, has a gap that is 0.08 eV narrower."]}, "run_times": {"this_property": ["r²SCAN+U finite-difference Γ-point phonons with their ground state (24 atoms, 60 k-points, spin-polarised): 26 min on 16 vCPUs (AMD EPYC).", "r²SCAN+U single point with Berry-phase polarisation, 25 runs (24 atoms, 120 k-points, spin-polarised): 86 s to 6.8 min each on 16 vCPUs, summing to 88 min.", "HSE06 single point (24 atoms, 18 k-points, spin-polarised): 3.5 min on 16 vCPUs (AMD EPYC).", "HSE06 DFPT permittivity and Born charges with their ground state (24 atoms, 18 k-points, spin-polarised): 20 min on 32 vCPUs (AMD EPYC).", "Together these used 42 vCPU-hours."]}}